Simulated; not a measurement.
{"formula": "TlHIBr", "space_group": "R3m", "property": "effective masses", "method": {"name": "r²SCAN+rVV10 without spin–orbit coupling or phonons, as the bare bands' conductivity masses, averaged over each edge's carriers at 300 K", "program": "The DFT code and BoltzTraP2 26.3.1", "known_error": "Without spin–orbit coupling, masses in compounds of Tl, Pb, Bi, Po or At can be far off, and in our tests on two lead chalcogenides were about four times the measured ones or more."}, "notes": ["A carrier's mass is the harmonic mean over directions.", "The distance to the next band is the least at one k-point, among the states within 0.1 eV of the edge.", "Spin–orbit coupling on its heavy atoms can change the masses markedly.", "Coordinates of k are in the reciprocal axes of the conventional cell.", "The remaining notes are on the crystal's structure and ground state.", "Without spin–orbit coupling, the gap in r²SCAN+rVV10 of a halide of Tl or Pb is typically about 10% too narrow.", "With spin–orbit coupling a gap in r²SCAN+rVV10 is usually too narrow, so it needn't be nearer the real one than the gap without."], "caution": "Some of these results are doubtful; see the notes after them.", "structure": {"cell": {"a": 5.062, "c": 21.591}, "sites": [["Tl", "3a", 0, 0, 0], ["H", "3a", 0, 0, 0.4883], ["I", "3a", 0, 0, 0.5868], ["Br", "3a", 0, 0, 0.4168]], "relaxed_in": "r²SCAN+rVV10", "starting_structure": "a calculated one from the Alexandria database"}, "values": {"electron_mass_mₑ": 0.55, "electron_masses_by_direction_mₑ": {"in the ab plane": 0.55, "along c": 0.56}, "electron_density_of_states_mass_mₑ": 0.84, "effective_density_of_conduction_states_at_300_K_per_cm3": 1.9e+19, "conduction_bottom_at": "zone-boundary point k = (0, 0, 1.5)", "distance_to_the_next_conduction_band_eV": 1.43, "hole_mass_mₑ": 2.7, "hole_masses_by_direction_mₑ": {"in the ab plane": 3.1, "along c": 2.1}, "hole_density_of_states_mass_mₑ": 11, "effective_density_of_valence_states_at_300_K_per_cm3": 8.6e+20, "valence_top_at": "near k = (0.16, 0.17, 1.48)", "distance_to_the_next_valence_band_eV": 0.52}, "ground_state": {"method": "r²SCAN+rVV10", "program": "dft", "energy_above_hull_meV_per_atom": 96, "magnetic_order": "none"}, "notes_on_the_results": {"notes": ["HSE06 puts the conduction bottom at zone-boundary point k = (0.5, 0, 0.5), so the electrons' masses may differ from these."]}, "run_times": {"this_property": ["r²SCAN+rVV10 single point with band energies, 3 runs (4 atoms, 108 k-points): from 7 s (bands at 1 k-point) to 13 s (bands at 40 k-points) on 4 vCPUs (Intel Xeon), summing to 30 s.", "r²SCAN+rVV10 single point with band energies, 4 runs (4 atoms, 108 k-points): from 8 s (bands at 261 k-points) to 13 s (bands at 264 k-points) on 16 vCPUs (Intel Xeon), summing to 40 s.", "BoltzTraP2, band interpolation and Boltzmann transport (4 atoms, 2 bands, 530 irreducible k-points): 19 s on 4 vCPUs (Intel Xeon).", "Together these used 14 vCPU-minutes."]}}